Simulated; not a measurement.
{"formula": "Y5PtAg2", "space_group": "Pbam", "property": "Bader charges", "method": {"name": "r²SCAN, with Bader's analysis of the density", "program": "our DFT code", "known_error": "In our tests on over 100 crystals, our DFT code's and VASP's mean charges of an element differed by 0.01 e in the median, and by about 0.3 e at most, in perchlorates, where our DFT code's match a calculation with all the electrons."}, "notes": ["Sites are numbered by element in the order of the structure's list, and are given only where an element's atoms differ by 0.05 e or more.", "A Bader charge is not an oxidation state: in a salt it's usually smaller, and in an alloy it also counts how the atoms share the space.", "Our own script averages the atoms' charges, and gives any maximum of the density on a bond between two like atoms of a non-metal or metalloid to those atoms.", "Electrons between the atoms, as in an electride, count as an atom's unless the density has a maximum there.", "The values leave out spin–orbit coupling."], "values": {"mean_charges_e": {"Y": 1.45, "Pt": -3.0, "Ag": -2.12}, "charges_of_unlike_sites_e": {"Y1": 1.42, "Y2": 1.43, "Y3": 1.48}, "mean_basin_volumes_Å3": {"Y": 18.6, "Pt": 40.4, "Ag": 36.5}}, "structure": {"cell": {"a": 6.919, "b": 11.996, "c": 4.974}, "sites": [["Y", "2a", 0, 0, 0], ["Y", "4g", 0.1526, 0.291, 0], ["Y", "4h", 0.1738, 0.5922, 0.5], ["Pt", "2c", 0, 0.5, 0], ["Ag", "4h", 0.0832, 0.8456, 0.5]], "relaxed_in": "r²SCAN", "starting_structure": "a calculated one from the Alexandria database"}, "ground_state": {"method": "r²SCAN", "program": "our DFT code", "energy_above_hull_meV_per_atom": 43, "magnetic_order": "none"}, "run_times": {"this_property": ["Our DFT code, r²SCAN single point with Bader charges (16 atoms, 210 k-points): 33 s on 16 vCPUs (Intel Xeon)."]}}